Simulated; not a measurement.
{"formula": "NaH2As3O9", "space_group": "P-1", "property": "Bader charges", "method": {"name": "r²SCAN, with Bader's analysis of the density", "program": "our DFT code", "known_error": "In our tests on over 100 crystals, our DFT code's and VASP's mean charges of an element differed by 0.01 e in the median, and by about 0.3 e at most, in perchlorates, where our DFT code's match a calculation with all the electrons."}, "notes": ["Sites are numbered by element in the order of the structure's list, and are given only where an element's atoms differ by 0.05 e or more.", "A Bader charge is not an oxidation state: in a salt it's usually smaller, and in an alloy it also counts how the atoms share the space.", "Our own script averages the atoms' charges, and gives any maximum of the density on a bond between two like atoms of a non-metal or metalloid to those atoms.", "The remaining notes are on the crystal's structure and ground state.", "The gap in r²SCAN is typically 20 to 30% too narrow, by our tests."], "values": {"mean_charges_e": {"Na": 0.91, "H": 0.66, "As": 2.87, "O": -1.2}, "charges_of_unlike_sites_e": {"As1": 2.84, "As2": 2.84, "As3": 2.93}, "mean_basin_volumes_Å3": {"Na": 8.8, "H": 1.4, "As": 7.0, "O": 15.7}}, "structure": {"cell": {"a": 7.203, "b": 7.581, "c": 7.862, "alpha": 110.04, "beta": 107.28, "gamma": 106.3}, "sites": [["Na", "2i", 0.1826, 0.1796, 0.4578], ["H", "2i", 0.1315, 0.8073, 0.8867], ["H", "2i", 0.3748, 0.6368, 0.5765], ["As", "2i", 0.134, 0.6545, 0.333], ["As", "2i", 0.3115, 0.1624, 0.0477], ["As", "2i", 0.3462, 0.5648, 0.0235], ["O", "2i", 0.1029, 0.5567, 0.8543], ["O", "2i", 0.1053, 0.859, 0.4528], ["O", "2i", 0.1058, 0.9234, 0.8722], ["O", "2i", 0.184, 0.3145, 0.0023], ["O", "2i", 0.2219, 0.5352, 0.4688], ["O", "2i", 0.317, 0.7177, 0.2392], ["O", "2i", 0.3945, 0.1985, 0.2799], ["O", "2i", 0.4078, 0.4311, 0.8186], ["O", "2i", 0.4916, 0.8159, 0.0364]], "relaxed_in": "r²SCAN", "starting_structure": "a measured one from the Crystallography Open Database"}, "ground_state": {"method": "r²SCAN", "program": "our DFT code", "energy_above_hull_meV_per_atom": 0, "magnetic_order": "none"}, "run_times": {"this_property": ["Our DFT code, r²SCAN single point with Bader charges (30 atoms, 5×5×5 k-mesh): 29 s on 16 vCPUs (AMD EPYC)."]}}